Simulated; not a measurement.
{"formula": "CaAl4O7", "space_group": "C2/c", "property": "point defect", "of": {"defect": "Si on Al's site", "site": ["Al", "8f", 0.1632, 0.0861, 0.8038]}, "method": {"name": "r²SCAN supercell at one k-point, searched from several starting structures in PBEsol, corrected for its size, and set against HSE06's band edges", "program": "VASP 6.6.1, with our DFT code for the band edges and the permittivity, and pydefect 0.10.1 for the correction", "known_error": "Twenty donors' levels were 0.15 eV from measured ones on average, but the seven deeper than 0.1 eV were 0.4 off and the worst 1.4; formation energies were 0.5 eV off for Schottky and Frenkel pairs, nearly all in halides, and a like calculation of neutral oxygen vacancies was 0.8 eV off."}, "notes": ["The remaining notes are on the crystal's structure and ground state.", "The gap in r²SCAN is typically 20 to 30% too narrow, by our tests."], "caution": "Some of these results are doubtful; see the notes after them.", "values": {"host_band_gap_eV": 5.83, "stable_charges": [1, -1], "further_charges_may_be_stable": true, "transition_levels": [{"charges": "+1/-1", "above_valence_band_eV": 5.66, "below_conduction_band_eV": 0.17}], "formation_energy_with_fermi_level_at_valence_band_top_eV": {"+1": -3.38, "-1": 7.93}, "formation_energy_with_fermi_level_in_mid_gap_eV": -0.46, "growth_for_these_energies": {"favours_the_defect": "most", "chemical_potentials_from_elements_at_0_K_eV": {"Si": 0.0, "Al": -0.9}, "in_equilibrium_with": ["elemental Si", "solid Al₂O₃ from the Materials Project", "solid Ca₂Al₂SiO₇ from the Materials Project"]}}, "structure": {"cell": {"a": 12.855, "b": 8.876, "c": 5.449, "beta": 106.51}, "sites": [["Ca", "4e", 0, 0.1937, 0.25], ["Al", "8f", 0.1204, 0.4405, 0.7442], ["Al", "8f", 0.1632, 0.0861, 0.8038], ["O", "4e", 0, 0.4681, 0.25], ["O", "8f", 0.1152, 0.0532, 0.0689], ["O", "8f", 0.1185, 0.2549, 0.6489], ["O", "8f", 0.1929, 0.4436, 0.0808]], "relaxed_in": "r²SCAN", "starting_structure": "a measured one from the Crystallography Open Database"}, "ground_state": {"method": "r²SCAN", "program": "our DFT code", "energy_above_hull_meV_per_atom": 3, "magnetic_order": "none"}, "notes_on_the_results": {"notes": ["Charges from +1 to −1 were calculated, in a supercell of 96 atoms whose images lie 10.4 Å apart. There, at one mean-value k-point, away from Γ, VASP relaxed ten defect structures with PBEsol, and then, with r²SCAN, the best at each charge that the defect held. A relaxation stops, often at its first step in the second functional, once it is predicted to gain under 4 meV more in the first or 8 meV in the second, and that gain is counted. One that runs out of steps may have up to 50 meV left. The size correction (after Kumagai and Oba) uses a static permittivity of 6.2 to 13.5 by axis. Of two sites it is on the one that is lowest at a charge of +1, by 0.53 eV in PBEsol. Its other charges were started only there, and on another site its levels may differ.", "Aligned by the mean electrostatic potential, HSE06's valence-band top lies 0.83 eV below r²SCAN's, and its conduction-band bottom 0.22 eV above r²SCAN's, whose gap is 4.78 eV with the supercell's settings. Unless it is said below, a deep level stays put while those edges move, so its depth changes by that edge's shift.", "The level (+1/−1) takes more than one electron at once, but there the charge 0 lies 0.08 eV higher by a hydrogen-like estimate, so near that a negative U isn't shown.", "At a charge of +1, it has 4 O at 1.63 to 1.66 Å, where Al had 4 O at 1.74 to 1.80 Å. At a charge of −1, it has 4 O at 1.75 to 2.00 Å, where Al had 4 O at 1.74 to 1.80 Å, and lies 0.5 Å off the site.", "These energies put the crystal 3 meV per atom above its competing phases of other formulas, which is within the functional's error, so it is taken as level with them, which narrows the chemical potentials' range or fixes them.", "O₂ is taken as no richer than at 1000 K and 1 bar, and all else is at 0 K. With the Fermi level less than 3.38 eV above the valence-band top its energy is below zero, so it would form until it had pushed the Fermi level back.", "Only the nearest neighbours are listed, so longer bonds may be left out. HSE06 often makes so wide a gap too narrow, by a few tenths of an eV or, in the widest, by over 2 eV, so levels may lie further from one edge or both than is given, and one just inside the true gap may be missed. The edges' error also passes into the formation energies of charged states, and of those with a shallow or localised carrier."]}, "run_times": {"this_property": ["Our DFT code, r²SCAN single point (24 atoms, 36 k-points): 13 s on 4 vCPUs (AMD EPYC).", "Our DFT code, HSE06 single point (24 atoms, 30 k-points): 58 s on 16 vCPUs (AMD EPYC).", "Our DFT code, r²SCAN single point with band energies (24 atoms, 60 k-points, bands at 4 k-points): 16 s on 4 vCPUs (AMD EPYC).", "Our DFT code, r²SCAN DFPT Γ-point phonons, permittivity and Born charges with their ground state (24 atoms, 36 k-points, further k-points of its own for the field's response): 36 s on 16 vCPUs (AMD EPYC).", "pydefect, finite-size charge corrections, 9 runs: 2 to 3 s each on 4 vCPUs (AMD EPYC), summing to 24 s.", "Its runs, timed or not, include those on the perfect crystal, and any on an element, but not those behind its hull of competing phases."]}}